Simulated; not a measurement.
{"material": "amorphous La₅₈Ge₂₄Hf₁₈ oxide", "family": "optical oxide films and glasses", "design": {"base": "La", "second": "Hf", "second_percent": 18, "third": "Ge", "third_percent": 24, "fourth": null, "fourth_percent": 0}, "nominal_atomic_percent": {"Ge": 8.86, "Hf": 6.64, "La": 21.4, "O": 63.1}, "method": "The learned potential PET-MAD-S 1.6 cooled 6 melts of about 102 atoms (starting temperature 3500 to 4200 K) at 76 to 93 K/ps, with its pressure corrected to DFT's, to 45% of their starting temperature, and then to 300 K in a few ps. r²SCAN+rVV10 then relaxed each glass's atoms and volume at 0 K. Springs kept the hot anions from pairing. So fast a quench leaves more disorder than a real glass has, and the composition may really crystallise or unmix. VASP then calculated the cells in r²SCAN+rVV10 at one k-point, without spin. A cell counts as relaxed if no force is over 0.15 eV/Å. A learned potential proposes how the ions follow a strain or a field, and directions in which it slides are pinned. That can leave one cell's modulus a fifth too high. The moduli are Voigt's averages, an upper bound. Neighbours are counted within 1.32 times the cation's usual distance to its three nearest anions, and their means are over the cations. The mean bond length averages each kind of bond's median. The formation energy is from the elements' crystals and molecules, whose runs had their own cutoff and k-meshes, with no correction. The electrons' responses are plain r²SCAN's. The spectrum is of independent electrons on a finer mesh, with the empty bands raised by HSE06's shift. Tauc's line is fitted where α is 30,000 to 200,000 per cm, and no gap is given where it ends well below the cells' lowest transitions. The index is at 633 nm, from ε∞ in a finite field, with that spectrum's dispersion.", "check_against_measurements": {"summary": "Against measurements on dense films and bulk glasses of oxides and oxynitrides, this method's mean error, and its root-mean-square error in a change, were: density 1% low and 5% (45 cases); Young's modulus 18% low and 21% (29 cases); index 1% high and 3% (34 cases); dielectric constant κ 3% low and 37% (76 cases); Tauc gap 13% low and 23% (31 cases, and 1 with no value). Over amorphous materials of all sorts, they were 1% high and 2% for 50 bond lengths, and 1% high and 13% for 53 coordination numbers. No formation energy or thermal conductivity was compared.", "properties": {"density": {"bar": "met", "least_change_taken_as_resolved": "12%"}, "Young's modulus": {"bar": "missed, with an error in a change of 21% (23% among films), against a bar of 11% and 64% for predicting no change", "least_change_taken_as_resolved": "26%"}, "refractive index": {"bar": "missed, with an error in a change of 4.1% among films, against a bar of 3.5% and 19% for predicting no change", "least_change_taken_as_resolved": "7%"}, "dielectric constant κ": {"bar": "missed, with an error in a change of 37% (45% among films), against a bar of 15% and 90% for predicting no change", "least_change_taken_as_resolved": "57%"}, "Tauc gap": {"bar": "missed, with an error in a change of 23%, against a bar of 9% and 39% for predicting no change", "least_change_taken_as_resolved": "26%"}, "mean bond length": {"bar": "missed, with an error in a change of 2.7% among films, against a bar of 2% and 22% for predicting no change", "least_change_taken_as_resolved": "4%"}, "mean coordination number": {"bar": "missed, with an error in a change of 13% (15% among films), against a bar of 10% and 69% for predicting no change", "least_change_taken_as_resolved": "17%"}}}, "known_limit": "In the comparison with measurements, five of nine films with much La or Zr had a calculated κ of 1.6 to 1.8 times the measured one, though two of LaLuO₃ had a third too little. So a rise in κ that comes from adding either may not be real.", "density_g_per_cm3": {"mean": 6.438, "standard_error": 0.05, "cells": 6}, "youngs_modulus_gpa": {"mean": 87.567, "standard_error": 1.983, "cells": 6}, "refractive_index": {"mean": 1.999, "standard_error": 0.009, "cells": 4}, "static_dielectric_constant": {"mean": 20.805, "standard_error": 0.868, "cells": 4}, "tauc_gap_ev": {"mean": 5.418, "standard_error": 0.04, "cells": 4}, "mean_coordination": {"mean": 6.251, "standard_error": 0.06, "cells": 6}, "mean_bond_length_angstrom": {"mean": 2.317, "standard_error": 0.007, "cells": 6}, "formation_energy_ev_per_atom": {"mean": -3.292, "standard_error": 0.006, "cells": 6}, "reuss_lower_bound_on_youngs_modulus_gpa": 71.953, "neighbours": {"Ge": {"O": {"number": 4.185, "median_distance_angstrom": 1.767}}, "Hf": {"O": {"number": 5.878, "median_distance_angstrom": 2.089}}, "La": {"O": {"number": 7.212, "median_distance_angstrom": 2.505}}, "O": {"Ge": {"number": 0.582, "median_distance_angstrom": 1.767}, "Hf": {"number": 0.621, "median_distance_angstrom": 2.089}, "La": {"number": 2.454, "median_distance_angstrom": 2.505}}}, "spectrum": {"note": "Near and below the gap it includes the defect states that so fast a quench leaves.", "photon_energy_ev": [4.4, 4.9, 5.4, 5.9, 6.4, 6.9, 7.4, 7.9, 8.4], "epsilon_2": [0.0, 0.002, 0.051, 0.321, 1.077, 2.61, 4.014, 4.434, 4.453]}, "notes_on_the_results": {"remarks": ["HSE06's highest filled and lowest empty levels at Γ, which may be a defect's, lie 5.21, 4.87, 5.11, 4.88 eV apart in the cells. It puts the six levels on each side of the gap 1.19 eV further apart, on average, than r²SCAN does.", "Tauc's line is fitted to the cells' mean r²SCAN spectrum of independent electrons, raised by that much, where α is 30,000 to 200,000 cm⁻¹. α first reaches 10,000 cm⁻¹ at 5.55 eV and 100,000 cm⁻¹ at 6.30 eV.", "The cells' own indices are 2.007, 2.007, 2.009, 1.972, and those cells' mean density is 6.443 g/cm³."]}, "run_times": ["melt and quench on the learned potential PET-MAD-S 1.6 (with VASP's single points, to correct its pressure), 6 runs (100 to 103 atoms): 6,659 to 15,418 s each on 4 vCPUs (AMD EPYC).", "r²SCAN+rVV10 relaxation in VASP, 6 runs (100 to 103 atoms): 1,189 to 11,171 s each on 16 vCPUs (AMD EPYC, Intel Xeon).", "r²SCAN response to a field in VASP, 4 runs (100 to 103 atoms): 2,263 to 6,027 s each on 16 vCPUs (AMD EPYC, Intel Xeon).", "r²SCAN+rVV10 force constants in VASP, 4 runs (100 to 103 atoms): 2,399 to 4,373 s each on 16 vCPUs (AMD EPYC, Intel Xeon).", "r²SCAN+rVV10 elastic constants in VASP, 6 runs (100 to 103 atoms): 5,272 to 9,295 s each on 16 vCPUs (AMD EPYC, Intel Xeon).", "HSE06 levels in VASP, 4 runs (100 to 103 atoms): 395 to 722 s each on 16 vCPUs (AMD EPYC, Intel Xeon).", "r²SCAN optical spectrum in VASP, 4 runs (100 to 103 atoms): 869 to 2,127 s each on 16 vCPUs (AMD EPYC, Intel Xeon)."]}